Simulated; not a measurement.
{"formula": "CdZn2Se3", "space_group": "Cc", "property": "phonon spectrum", "method": {"name": "harmonic phonons by finite displacements in r²SCAN+rVV10", "program": "The DFT code for the forces and phonopy 4.13 for the dynamical matrices, with our own scripts for the force constants, their interpolation and the sums", "known_error": "In our tests of r²SCAN on insulators without moments, the highest optical frequency at Γ, without any longitudinal shift, was typically 1.3% from the measured one (91 crystals) and the entropy at 298 K 1.2% (62), with nine in ten within about 6 and 4%, but one soft polar mode was 30% too low. Those tests had phonopy's usual interpolation, and not this one, which hasn't been tested against measurement. It's least sure for the softest sound waves, which it can make too stiff or too soft, and so for the displacements, above all in layers, chains or molecules."}, "notes": ["The force constants are from frozen waves at 6 distinct wavevectors, on a superlattice that is at least 14 Å across.", "The LO–TO splitting is from Born charges and ε∞ found by perturbation theory with r²SCAN.", "The optical frequencies at Γ are without the shift of the longitudinal modes.", "The sums over the modes are given whether or not the crystal survives to each temperature, and leave out anharmonicity and thermal expansion.", "An instability between the calculated wavevectors could be missed, as could a weak one to a uniform strain.", "The Debye temperature is that of a Debye spectrum with the same mean frequency, and can lie far from the usual one, which rests on the sound waves.", "Wavevectors q are in the reciprocal axes of the conventional cell. After ≡ comes the shortest equivalent one.", "The remaining notes are on the crystal's structure and ground state.", "The gap in r²SCAN+rVV10 is typically 20 to 30% too narrow, by our tests."], "values": {"has_imaginary_modes": false, "highest_frequency_cm-1": 243, "optical_frequencies_at_gamma_cm-1": [42, 44, 52, 57, 64, 67, 77, 80, 86, 87, 149, 150, 157, 158, 161, 177, 178, 184, 187, 188, 190, 195, 200, 201, 204, 205, 207, 210, 211, 216, 218, 224, 225], "highest_longitudinal_frequency_at_gamma_cm-1": 243, "frequencies_at_zone_boundary_cm-1": {"q = (0, 0, 1/2)": [35, 35, 37, 37, 54, 54, 67, 67, 79, 79, 83, 83, 105, 105, 150, 150, 160, 160, 178, 178, 184, 184, 192, 192, 198, 198, 205, 205, 208, 208, 217, 217, 223, 223, 228, 228], "q = (1, 0, 0) ≡ (0, 1, 0)": [37, 38, 43, 45, 51, 54, 57, 60, 65, 69, 83, 84, 100, 104, 149, 152, 160, 178, 183, 184, 186, 187, 190, 191, 197, 198, 202, 205, 206, 209, 213, 213, 220, 221, 230, 231], "q = (1/2, 1/2, 0)": [40, 45, 49, 51, 56, 57, 62, 69, 70, 77, 81, 85, 104, 109, 143, 148, 150, 152, 180, 184, 186, 188, 191, 194, 199, 202, 204, 206, 209, 214, 215, 217, 218, 219, 226, 232], "q = (1/2, 1/2, 1/2)": [41, 42, 44, 50, 53, 54, 57, 64, 65, 66, 72, 77, 115, 118, 136, 139, 159, 176, 184, 186, 187, 189, 191, 193, 200, 202, 204, 205, 208, 209, 213, 214, 216, 220, 226, 230], "q = (1, 0, 1/2) ≡ (0, 1, 1/2)": [46, 46, 52, 52, 59, 59, 64, 64, 70, 70, 78, 78, 124, 124, 131, 131, 149, 149, 182, 182, 188, 188, 195, 195, 203, 203, 207, 207, 215, 215, 216, 216, 221, 221, 223, 223]}, "dispersion_cm-1": {"(ζ, 0, 0)": {"ζ = 0": [0, 0, 0, 42, 44, 52, 57, 64, 67, 77, 80, 86, 87, 149, 151, 157, 158, 161, 178, 178, 185, 187, 190, 192, 195, 200, 204, 205, 207, 210, 210, 216, 217, 220, 225, 241], "ζ = 1/2*": [35, 38, 50, 53, 53, 58, 63, 65, 68, 78, 82, 86, 103, 125, 129, 147, 155, 156, 180, 182, 187, 187, 193, 194, 199, 200, 205, 208, 211, 212, 215, 217, 221, 221, 222, 231], "ζ = 1": [37, 38, 43, 45, 51, 54, 57, 60, 65, 69, 83, 84, 100, 104, 149, 152, 160, 178, 183, 184, 186, 187, 190, 191, 197, 198, 202, 205, 206, 209, 213, 213, 220, 221, 230, 231]}, "(0, ζ, 0)": {"ζ = 0": [0, 0, 0, 42, 44, 52, 57, 64, 68, 77, 80, 86, 87, 149, 150, 157, 158, 162, 177, 179, 184, 188, 188, 192, 199, 200, 201, 205, 207, 209, 211, 214, 218, 222, 224, 242], "ζ = 1/2*": [22, 35, 45, 48, 52, 55, 59, 59, 64, 70, 75, 77, 86, 134, 149, 151, 166, 173, 175, 183, 184, 187, 190, 191, 198, 201, 202, 206, 207, 210, 210, 216, 217, 221, 224, 238], "ζ = 1": [37, 38, 43, 45, 51, 54, 57, 60, 65, 69, 83, 84, 100, 104, 149, 152, 160, 178, 183, 184, 186, 187, 190, 191, 197, 198, 202, 205, 206, 209, 213, 213, 220, 221, 230, 231]}, "(0, 0, ζ)": {"ζ = 0": [0, 0, 0, 42, 44, 52, 57, 64, 67, 77, 80, 86, 87, 149, 150, 157, 158, 161, 178, 179, 187, 187, 190, 190, 195, 200, 204, 205, 207, 209, 210, 216, 218, 223, 225, 239], "ζ = 1/4*": [21, 22, 42, 42, 50, 54, 61, 65, 67, 80, 81, 83, 84, 138, 151, 154, 158, 159, 177, 179, 185, 185, 191, 191, 196, 199, 205, 205, 208, 210, 216, 216, 217, 223, 224, 236], "ζ = 1/2": [35, 35, 37, 37, 54, 54, 67, 67, 79, 79, 83, 83, 105, 105, 150, 150, 160, 160, 178, 178, 184, 184, 192, 192, 198, 198, 205, 205, 208, 208, 217, 217, 223, 223, 228, 228]}}, "density_of_states": {"bin_width_cm-1": 20, "percent_of_modes": [0, 2, 15, 13, 4, 2, 3, 7, 4, 17, 24, 7, 0]}, "mean_frequency_cm-1": 145, "mean_frequency_by_element_cm-1": {"Cd": 103, "Zn": 146, "Se": 158}, "debye_temperature_of_the_mean_frequency_K": 278, "widest_gap_cm-1": 0, "zero_point_energy_meV_per_atom": 26.9, "vibrational_free_energy_meV_per_atom": {"50 K": 26, "100 K": 20, "200 K": -3, "298 K": -37, "600 K": -187, "1000 K": -444}, "vibrational_entropy_J_per_K_mol_atoms": {"50 K": 5.9, "100 K": 15.0, "200 K": 29.0, "298 K": 38.3, "600 K": 55.3, "1000 K": 67.9}, "isochoric_heat_capacity_J_per_K_mol_atoms": {"50 K": 9.1, "100 K": 17.2, "200 K": 22.5, "298 K": 23.8, "600 K": 24.6, "1000 K": 24.8}, "isochoric_specific_heat_at_298_K_J_per_g_K": 0.297, "mean_on_site_force_constant_N_per_m": {"Cd": 95, "Zn": 99, "Se": 135}, "rms_displacement_along_one_axis_at_298_K_Å": {"Cd": 0.13, "Zn": 0.119, "Se": 0.106}, "rms_displacement_along_one_axis_at_0_K_Å": {"Cd": 0.046, "Zn": 0.049, "Se": 0.043}, "rms_displacement_by_axis_at_298_K_Å": {"Cd": {"a": 0.13, "b": 0.129, "c": 0.133}, "Zn": {"a": 0.119, "b": 0.118, "c": 0.119}, "Se": {"a": 0.106, "b": 0.105, "c": 0.107}}}, "structure": {"cell": {"a": 7.084, "b": 12.316, "c": 7.061, "beta": 109.12}, "sites": [["Cd", "4a", 0, 0.0866, 0], ["Zn", "4a", 0.0004, 0.4169, 0.0027], ["Zn", "4a", 0.0014, 0.2546, 0.5036], ["Se", "4a", 0.1069, 0.4185, 0.37], ["Se", "4a", 0.1348, 0.2615, 0.8719], ["Se", "4a", 0.1373, 0.0938, 0.3931]], "relaxed_in": "r²SCAN+rVV10", "starting_structure": "a calculated one from the Alexandria database"}, "ground_state": {"method": "r²SCAN+rVV10", "program": "dft", "energy_above_hull_meV_per_atom": 7, "magnetic_order": "none"}, "notes_on_the_results": {"notes": ["For the interpolation, each force constant, apart from the dipoles' part, which is summed by Ewald's method, is shared among its pair's periodic images, with weights that fall as the seventh power of their distance, and the shares are then adjusted to meet Born and Huang's conditions of rotational invariance and zero stress. That leaves the modes at the superlattice's own wavevectors as they were calculated.", "The zone's boundary is listed only where a wave doubles the cell. The softest mode there has 43% of its kinetic energy on Se, 35% on Cd and 22% on Zn. Cd moves furthest.", "The spectrum has no gap wider than 6 cm⁻¹.", "The dispersion's lines are in the reciprocal axes of the conventional cell, and run from Γ up to the wave that doubles the primitive cell. A point with * is interpolated, which is least sure for the lowest branches, and can make a real mode imaginary, or an imaginary one real. At ζ = 0 the longitudinal modes have their shift for that direction."]}, "run_times": {"this_property": ["r²SCAN+rVV10 single point, 163 runs: from 17 s (12 atoms, 128 k-points) to 73 s (24 atoms, 64 k-points) on 16 vCPUs (AMD EPYC), summing to 1.8 h.", "r²SCAN DFPT permittivity and Born charges with their ground state (12 atoms, 60 k-points, 5×5×5 k-mesh for the density and further k-points of its own for the field's response): 4.4 min on 4 vCPUs (AMD EPYC 9R05).", "phonopy, phonon spectrum and thermal properties from given force constants (12 atoms): 6 s on 4 vCPUs (AMD EPYC).", "phonopy, phonon spectrum and thermal properties from given force constants (12 atoms): 27 s on 1 vCPU (Intel Xeon).", "phonopy, phonon density of states from given force constants (12 atoms): 10 s on 1 vCPU (Intel Xeon).", "phonopy, phonon dispersion from given force constants (12 atoms): 1 s on 1 vCPU (Intel Xeon).", "Together these used 29 vCPU-hours."]}}